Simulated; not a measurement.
{"formula": "Rb3Pb2Br5Cl2", "space_group": "I4/mmm", "property": "relaxed structure and formation energy", "method": {"name": "r²SCAN+rVV10", "program": "dft"}, "notes": ["A learned potential took the relaxation's first steps, and DFT finished it. No distortion of lower symmetry was looked for, except any that an order of spins or orbitals brings, so the crystal may be unstable against one.", "The values with spin–orbit coupling rest on a further run, with no atom moved. All the others leave it out. In our tests on four compounds of Pb, formation energies lay 0.12 eV per atom below measured enthalpies on average without the coupling, and 0.03 below with it.", "The hull is built from a list of measured and predicted phases of these elements, in the same method. Most of those were relaxed by a learned potential and then loosely by DFT, which in a few left the potential's cell as it was.", "Without spin–orbit coupling, which lowers free atoms of Tl, Pb, Bi and Po, the cohesive energy is too high.", "A label such as Rb1 counts that element's sites, in the structure's order.", "The formation energy is relative to bcc Rb, fcc Pb, solid Br₂ and Cl₂ molecules.", "Our list of phases has no other structure of this formula, so none was compared.", "Without spin–orbit coupling, the gap in r²SCAN+rVV10 of a halide of Tl or Pb is typically about 10% too narrow.", "With spin–orbit coupling a gap in r²SCAN+rVV10 is usually too narrow, so it needn't be nearer the real one than the gap without."], "values": {"formation_energy_eV_per_atom": -1.56, "energy_above_hull_meV_per_atom": 87, "cohesive_energy_eV_per_atom": 3.12, "band_gap_eV": 2.35, "gap_is_direct": true, "least_direct_gap_eV": 2.35, "density_g_per_cm3": 3.95, "volume_Å3_per_atom": 39.93, "magnetic_order": "none", "formation_energy_with_spin_orbit_eV_per_atom": -1.514, "band_gap_with_spin_orbit_eV": 1.38, "least_direct_gap_with_spin_orbit_eV": 1.38, "dimensions_of_bonding": 3, "is_polar": false, "nearest_neighbours_Å": {"Pb–Cl": 2.76, "Pb–Br": 2.94, "Rb–Cl": 3.14, "Rb–Br": 3.66}, "neighbours": {"Rb1": "12 Br (8 at 4.07 and 4 at 4.15 Å) [RbBr₁₂ cuboctahedron]", "Rb2": "1 Cl at 3.14 Å and 4 Br at 3.66 Å", "Pb": "1 Cl at 2.76 Å and 5 Br (4 at 2.94 and 1 at 3.01 Å) [PbClBr₅ octahedron, angles 86 to 94°]", "Br1": "2 Pb at 3.01 Å (180° apart) and 4 Rb at 4.15 Å", "Br2": "2 Pb at 2.94 Å (173° apart) and 4 Rb (2 at 3.66 and 2 at 4.07 Å)", "Cl": "1 Pb at 2.76 Å and 1 Rb at 3.14 Å"}, "lowest_mixture_of_other_formulas": [{"formula": "RbPb2Br5", "space_group": "I4/mcm", "share_of_atoms": 0.438, "formation_energy_eV_per_atom": -1.324, "structure_is_from": "the Materials Project"}, {"formula": "Rb3PbCl5", "space_group": "Pnma", "share_of_atoms": 0.3, "formation_energy_eV_per_atom": -2.031, "structure_is_from": "the Materials Project"}, {"formula": "Rb4PbBr6", "space_group": "R-3c", "share_of_atoms": 0.262, "formation_energy_eV_per_atom": -1.75, "structure_is_from": "the Materials Project"}], "energy_above_that_mixture_meV_per_atom": 87}, "structure": {"cell": {"a": 5.866, "c": 27.849}, "sites": [["Rb", "2a", 0, 0, 0], ["Rb", "4e", 0, 0, 0.1801], ["Pb", "4e", 0, 0, 0.3919], ["Br", "2b", 0, 0, 0.5], ["Br", "8g", 0, 0.5, 0.1013], ["Cl", "4e", 0, 0, 0.293]], "relaxed_in": "r²SCAN+rVV10", "before_relaxation": {"source": "a calculated one from the Alexandria database", "space_group": "I4/mmm", "cell": {"a": 5.99, "c": 28.387}, "sites": [["Rb", "2a", 0, 0, 0], ["Rb", "4e", 0, 0, 0.182], ["Pb", "4e", 0, 0, 0.3919], ["Br", "2b", 0, 0, 0.5], ["Br", "8g", 0, 0.5, 0.1037], ["Cl", "4e", 0, 0, 0.294]]}}, "notes_on_the_results": {"notes": ["Through its 5 Br and 1 Cl, Pb shares corners with 5 Pb (Pb–Br–Pb 173 to 180°). That count leaves out Rb.", "No moments survive from a start with parallel spins.", "The band gap is direct, at the zone-boundary point k = (0.5, 0.5, 0). Here k is in the reciprocal axes of the conventional cell."], "on_the_method": {"known_error": "On compounds with a large volume per atom in our tests, it missed measured formation enthalpies by 0.06 eV per atom and volumes by 1.7% on average. Its competing phases and elements may have used any of our builds. Put on one zero, their energies agreed within 0.13 meV per atom in nine of ten, but about one magnetic run in fifty ended in another state."}}, "run_times": {"relaxation_and_ground_state": ["The learned potential PET-MAD, first guess at the structure, which DFT may not use (12 atoms): 14 s on 4 vCPUs (AMD EPYC).", "r²SCAN+rVV10 single point, 2 runs (12 atoms, 25 k-points): 12 s and 22 s (spin-polarised) on 4 vCPUs (Intel Xeon).", "r²SCAN+rVV10 relaxation (12 atoms, 25 k-points, 8 steps): 38 s on 4 vCPUs (Intel Xeon).", "r²SCAN+rVV10 relaxation (12 atoms, 100 k-points, 2 steps): 5 s on 16 vCPUs (Intel Xeon).", "r²SCAN+rVV10 single point with band energies (12 atoms, 25 k-points, bands at 26 k-points): 10 s on 16 vCPUs (Intel Xeon).", "r²SCAN+rVV10 single point with band energies (12 atoms, 25 k-points, bands at 8 k-points): 13 s on 4 vCPUs (Intel Xeon).", "r²SCAN+rVV10+SOC single point with band energies, 2 runs (12 atoms, 25 k-points): 15 s (with a search for the band edges over many further k-points) and 18 s (bands at 8 k-points) on 16 vCPUs (Intel Xeon).", "Together these used 19 vCPU-minutes."]}}